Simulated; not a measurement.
{"formula": "BaYCuTe3", "space_group": "Cmcm", "property": "surface energy and band edges", "of": {"face": "(0 0 1)", "termination": "half a plane of BaCuTe, with Te at 2.14 Å beneath it as cut"}, "method": {"name": "r²SCAN+rVV10 on a slab, with HSE06 for the band edges that are marked so", "program": "dft", "known_error": "In our tests on ten faces, ionisation energies were on average 0.4 eV off in HSE06 and 0.8 in r²SCAN, and up to 1.1 and 1.7 too low (MgO), and seven faces' affinities 0.3 and 0.4 eV off on average, and up to 0.9 and 1.2; the surface energy is untested."}, "notes": ["The band edges are the crystal's own, and leave out the face's states in the gap.", "The cut leaves half of one plane on each side, and a face that ends in a whole plane can have very different values.", "The cut breaks 9.2 Ba–Te (3.50 to 3.90 Å), 3.1 Cu–Te (2.64 Å) and 3.1 Y–Te (3.02 Å) bonds per nm², for the two new faces together.", "The slab is bare and stoichiometric. A learned potential (PET-OMat) chose its cut and starting positions, from which r²SCAN+rVV10 relaxed it, with its middle held. A reconstruction may have been missed.", "The remaining notes are on the crystal's structure and ground state.", "r²SCAN+rVV10 puts Cu's and Ag's filled d levels too high, so such a compound's gap is typically 0.6 to 1.1 eV too narrow, and can close.", "With spin–orbit coupling a gap in r²SCAN+rVV10 is usually too narrow, so it needn't be nearer the real one than the gap without."], "structure": {"cell": {"a": 4.41, "b": 14.79, "c": 11.355}, "sites": [["Ba", "4c", 0, 0.2507, 0.25], ["Y", "4a", 0, 0, 0], ["Cu", "4c", 0, 0.5334, 0.25], ["Te", "4c", 0, 0.9306, 0.25], ["Te", "8f", 0, 0.3625, 0.5613]], "relaxed_in": "r²SCAN+rVV10", "starting_structure": "a measured one from the Crystallography Open Database", "slab": {"atoms": 48, "thickness_A": 22.7, "surface_cell": {"a": 4.41, "b": 14.79, "gamma": 90.0}}}, "values": {"surface_energy_J_per_m2": 0.62, "ionisation_energy_eV": 4.39, "electron_affinity_eV": 3.64, "ionisation_energy_hse06_eV": 4.69, "electron_affinity_hse06_eV": 3.53, "gap_at_face_eV": 0.58, "filled_surface_states_above_valence_top_eV": 0.17, "tensile_surface_stress_averaged_over_directions_N_per_m": 0.0, "outer_atoms_move_out_from_slab_middle_A": {"Cu": -0.54, "Ba": -0.58, "Te": 0.23}}, "ground_state": {"method": "r²SCAN+rVV10", "program": "dft", "energy_above_hull_meV_per_atom": 0, "magnetic_order": "none"}, "notes_on_the_results": {"notes": ["The values leave out spin–orbit coupling, which takes the crystal's gap from 0.75 to 0.56 eV, and can move both band edges."]}, "run_times": {"this_property": ["The learned potential PET-OMat, first guess at the structure, which DFT may not use (12 atoms): 13 s on 4 vCPUs (AMD EPYC).", "The learned potential PET-OMat, screening and relaxations of candidate slabs, 3 runs (at most 128 atoms): from 45 s (1 face) to 7.5 min (13 faces) on 16 vCPUs (AMD EPYC), summing to 9.6 min.", "r²SCAN+rVV10 relaxation in a fixed cell, 6 runs (cell with vacuum): from 62 s (36 atoms, 10 k-points, 5 steps) to 2.2 min (48 atoms, 10 k-points, 5 steps) on 16 vCPUs (AMD EPYC), summing to 9.2 min.", "r²SCAN+rVV10 single point, 9 runs: from 19 s (36 atoms, 4 k-points, cell with vacuum) to 77 s (48 atoms, 14 k-points, cell with vacuum) on 16 vCPUs (AMD EPYC), summing to 7.1 min.", "r²SCAN+rVV10 single point, 3 runs: from 27 s (12 atoms, 99 k-points) to 79 s (24 atoms, 8 k-points, cell with vacuum) on 4 vCPUs (AMD EPYC), summing to 2.5 min.", "r²SCAN+rVV10 single point with band energies, 3 runs (cell with vacuum): from 2.4 min (72 atoms, 9 k-points, bands at 12 k-points) to 3.3 min (48 atoms, 14 k-points, bands at 21 k-points) on 16 vCPUs (AMD EPYC), summing to 8.3 min.", "r²SCAN+rVV10 single point with band energies, 2 runs (12 atoms, bands at 1 k-point): 15 s (48 k-points) and 16 s (81 k-points) on 4 vCPUs (AMD EPYC).", "HSE06 single point with band energies (12 atoms, 48 k-points, bands at 1 k-point): 39 s on 16 vCPUs (AMD EPYC).", "HSE06 single point, 2 runs: 2.5 min (12 atoms, 48 k-points) and 19 min (24 atoms, 8 k-points, cell with vacuum) on 16 vCPUs (AMD EPYC).", "HSE06 single point, 2 runs (4 k-points, cell with vacuum): 23 min (36 atoms) and 3.0 h (48 atoms) on 32 vCPUs (AMD EPYC).", "Together these used 124 vCPU-hours.", "These runs were for 3 cuts of its faces together."]}}